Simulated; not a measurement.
{"series": "Films of AuAl2 (fluorite) with diffuse faces", "what_changes": "the face and the current's direction", "about": "These values are gathered from the members' own records, and the series may have further members that aren't given here. A pair of members is compared in the methods that have both. The methods disagree on it if two put it in opposite orders, each by more than any stated margin, and it's otherwise too close to tell if one is within that margin. Signs are counted likewise. A percentage is null where the mean size is within the margin. Agreement between methods doesn't show that they're right.", "quantities": [{"quantity": "the resistivity at 10 nm and 295 K, in µΩ cm", "methods_and_checks": ["Plane-wave PAW DFT, on perfect crystals, each at its functional's own 0 K lattice. Each film or square line is a flawless single crystal at 295 K, with the bulk's bands, and with walls that are assumed to scatter every electron diffusely. Grain boundaries, liners, surface states and confinement are left out, so the narrowest widths only show that model's limit. It's solved in the relaxation-time approximation, in which each state takes the transport time of the nearest patch of the Fermi surface in the bulk's full Boltzmann solution for scattering by phonons. A mean is over 192 evenly spread orientations, as for long grains in series. This model passed its lab check on elemental metals' films. With diffuse faces the main method differed from 16 measured rises in resistivity of thin single-crystal films, of 6 elemental metals and nearly all from one laboratory, by 39% on average (12 too low), where our limit for passing is 50%, and gave about half of the one magnet's. It differed from 12 less certain values by a factor of 1.5 on average. An earlier study of this model missed a stricter limit on more films. Lines are unchecked. No compound has a firm check. The indices count a conventional cell whose a, b and c are 6.01, 6.01 and 6.01 Å."], "members": [{"member": "(001), with the current along [110]", "r²SCAN": 11.1, "PBEsol": 10.9, "RPBE": 11.9, "r²SCAN with spin–orbit coupling": 11.4}, {"member": "(001), with the current at right angles to [110]", "r²SCAN": 11.1, "PBEsol": 10.9, "RPBE": 11.9, "r²SCAN with spin–orbit coupling": 11.4}, {"member": "(110), with the current along [1-10]", "r²SCAN": 9.43, "PBEsol": 9.12, "RPBE": 9.77, "r²SCAN with spin–orbit coupling": 11.9}, {"member": "(110), with the current at right angles to [1-10]", "r²SCAN": 9.84, "PBEsol": 9.6, "RPBE": 10.4, "r²SCAN with spin–orbit coupling": 10.7}, {"member": "(111), with the current along [10-1]", "r²SCAN": 11.8, "PBEsol": 11.5, "RPBE": 12.3, "r²SCAN with spin–orbit coupling": 13.9}, {"member": "(111), with the current at right angles to [10-1]", "r²SCAN": 11.8, "PBEsol": 11.5, "RPBE": 12.3, "r²SCAN with spin–orbit coupling": 13.9}], "agreement": {"margin": 0.1, "all methods": {"on_each_member's_sign": {"agree": 6, "disagree": 0}, "on_each_pair's_order": {"agree": 10, "disagree": 3, "too_close_to_tell": 2}}, "PBEsol against r²SCAN": {"on_each_member's_sign": {"agree": 6, "disagree": 0}, "on_each_pair's_order": {"agree": 13, "disagree": 0, "too_close_to_tell": 2}, "mean_difference": -0.258, "mean_absolute_difference_as_percent_of_the_mean_size": 2.4, "mean_absolute_difference_in_changes_between_members_as_percent_of_their_mean_size": 5.1}, "RPBE against r²SCAN": {"on_each_member's_sign": {"agree": 6, "disagree": 0}, "on_each_pair's_order": {"agree": 13, "disagree": 0, "too_close_to_tell": 2}, "mean_difference": 0.583, "mean_absolute_difference_as_percent_of_the_mean_size": 5.4, "mean_absolute_difference_in_changes_between_members_as_percent_of_their_mean_size": 18.4}, "r²SCAN with spin–orbit coupling against r²SCAN": {"on_each_member's_sign": {"agree": 6, "disagree": 0}, "on_each_pair's_order": {"agree": 10, "disagree": 3, "too_close_to_tell": 2}, "mean_difference": 1.36, "mean_absolute_difference_as_percent_of_the_mean_size": 12.5, "mean_absolute_difference_in_changes_between_members_as_percent_of_their_mean_size": 98.6}}}]}